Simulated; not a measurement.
{"material": "amorphous Hf₅₉Zr₄₁ oxynitride with 39% N", "family": "amorphous high-κ oxides", "design": {"base": "Hf", "second": "Zr", "second_percent": 41, "third": null, "third_percent": 0, "fourth": null, "fourth_percent": 0, "nitrogen": 39}, "nominal_atomic_percent": {"Hf": 22.07, "N": 24.41, "O": 38.18, "Zr": 15.33}, "method": "One cell of this glass, which learned potentials quenched from the melt and DFT then relaxed. One cell's values scatter about the glass's. Springs kept the hot anions from pairing. So fast a quench leaves more disorder than a real glass has, and the composition may really crystallise or unmix. VASP then calculated the cells in r²SCAN+rVV10 at one k-point, without spin. A learned potential proposes how the ions follow a strain or a field, and directions in which it slides are pinned. That can leave one cell's modulus a fifth too high. The moduli are Voigt's averages, an upper bound. Neighbours are counted within 1.32 times the cation's usual distance to its three nearest anions, and their means are over the cations. The mean bond length averages each kind of bond's median. The formation energy is from the elements' crystals and molecules, with no correction. The electrons' responses are plain r²SCAN's. The spectrum is of independent electrons on a finer mesh, with the empty bands raised by HSE06's shift. Tauc's line is fitted where α is 30,000 to 200,000 per cm, and no gap is given where it ends well below the cells' lowest transitions. The index is at 633 nm, from ε∞ in a finite field, with that spectrum's dispersion.", "check_against_measurements": {"summary": "Against measurements on dense films and bulk glasses of oxides and oxynitrides, this method's mean error, and its root-mean-square error in a change, were: density 1% low and 5% (45 cases); Young's modulus 18% low and 21% (29 cases); index 1% high and 3% (34 cases); dielectric constant κ 3% low and 37% (76 cases); Tauc gap 13% low and 23% (31 cases, and 1 with no value). Over amorphous materials of all sorts, they were 1% high and 2% for 50 bond lengths, and 1% high and 13% for 53 coordination numbers. No formation energy or thermal conductivity was compared.", "properties": {"density": {"bar": "met", "least_change_taken_as_resolved": "12%"}, "Young's modulus": {"bar": "missed, with an error in a change of 21% (23% among films), against a bar of 11% and 64% for predicting no change", "least_change_taken_as_resolved": "26%"}, "refractive index": {"bar": "missed, with an error in a change of 4.1% among films, against a bar of 3.5% and 19% for predicting no change", "least_change_taken_as_resolved": "7%"}, "dielectric constant κ": {"bar": "missed, with an error in a change of 37% (45% among films), against a bar of 15% and 90% for predicting no change", "least_change_taken_as_resolved": "57%"}, "Tauc gap": {"bar": "missed, with an error in a change of 23%, against a bar of 9% and 39% for predicting no change", "least_change_taken_as_resolved": "26%"}, "mean bond length": {"bar": "missed, with an error in a change of 2.7% among films, against a bar of 2% and 22% for predicting no change", "least_change_taken_as_resolved": "4%"}, "mean coordination number": {"bar": "missed, with an error in a change of 13% (15% among films), against a bar of 10% and 69% for predicting no change", "least_change_taken_as_resolved": "17%"}}}, "known_limit": "In the comparison with measurements, five of nine films with much La or Zr had a calculated κ of 1.6 to 1.8 times the measured one, though two of LaLuO₃ had a third too little. So a rise in κ that comes from adding either may not be real.", "atoms_in_the_cell": {"Hf": 21, "N": 24, "O": 36, "Zr": 15}, "density_g_per_cm3": 7.797, "youngs_modulus_gpa": 161.425, "mean_coordination": 5.833, "mean_bond_length_angstrom": 2.13, "formation_energy_ev_per_atom": -2.815, "static_dielectric_constant": 21.765, "refractive_index": 2.42, "tauc_gap_ev": 3.386, "bulk_modulus_gpa": 133.02, "shear_modulus_gpa": 62.195, "electronic_dielectric_constant": 5.498, "hse06_gap_between_levels_at_gamma_ev": 3.228, "failures": [], "structure_from_the_learned_potential": {"cubic_cell_side_angstrom": 10.869, "positions_angstrom": {"Hf": [[10.292, 5.439, 2.95], [7.907, 3.799, 6.302], [4.578, 1.16, 7.937], [4.291, 5.583, 6.739], [6.033, 8.439, 6.523], [7.246, 6.25, 2.586], [4.081, 10.532, 5.227], [8.91, 8.5, 8.418], [9.435, 0.932, 8.852], [8.275, 9.131, 0.824], [6.385, 6.78, 9.476], [6.066, 10.148, 9.804], [9.318, 6.149, 10.723], [2.025, 6.768, 1.081], [1.572, 4.527, 5.178], [2.165, 10.413, 2.671], [7.699, 3.016, 2.884], [10.341, 1.122, 1.135], [1.817, 2.099, 7.222], [10.591, 2.144, 4.101], [0.632, 9.223, 0.172]], "N": [[4.17, 10.704, 2.93], [3.618, 4.67, 4.897], [0.74, 3.953, 3.278], [7.567, 7.146, 0.683], [2.241, 9.668, 4.77], [1.05, 1.259, 2.635], [3.547, 2.26, 0.379], [6.212, 4.621, 3.289], [9.093, 1.36, 2.756], [3.876, 2.972, 2.912], [10.085, 9.918, 1.68], [3.256, 2.647, 8.589], [8.475, 2.699, 7.935], [4.014, 1.565, 5.954], [6.356, 10.142, 0.931], [0.091, 6.326, 1.293], [1.939, 7.891, 10.034], [8.274, 6.627, 8.963], [3.164, 5.019, 0.992], [2.027, 0.15, 7.919], [10.665, 7.832, 7.348], [3.397, 5.57, 8.63], [4.762, 9.981, 7.221], [8.864, 3.351, 4.597]], "O": [[0.054, 0.117, 10.128], [8.936, 4.246, 10.108], [5.416, 7.23, 2.628], [5.846, 9.548, 4.758], [2.173, 10.594, 0.541], [9.817, 8.259, 10.328], [6.85, 8.79, 8.417], [2.257, 8.434, 7.2], [5.956, 4.669, 9.868], [10.426, 8.77, 4.77], [5.867, 6.603, 7.482], [6.586, 2.615, 1.014], [0.204, 2.164, 8.519], [6.233, 1.812, 3.623], [0.823, 2.497, 0.255], [0.462, 6.252, 4.634], [9.25, 5.183, 6.756], [10.425, 0.397, 5.123], [8.847, 1.719, 10.66], [4.908, 8.389, 9.811], [8.045, 8.19, 6.282], [8.249, 10.163, 9.808], [4.094, 0.069, 9.662], [6.296, 1.332, 9.05], [9.747, 10.328, 7.558], [2.246, 6.166, 6.358], [8.729, 6.514, 3.884], [8.63, 4.748, 1.883], [0.98, 4.184, 7.154], [4.383, 7.406, 5.591], [5.861, 4.015, 6.371], [1.355, 2.471, 5.339], [0.116, 5.65, 9.395], [7.804, 9.069, 2.928], [2.802, 6.76, 3.088], [1.621, 8.618, 1.909]], "Zr": [[2.087, 3.081, 1.821], [3.924, 4.168, 10.03], [2.455, 7.587, 4.894], [2.128, 1.257, 10.047], [7.346, 3.005, 10.021], [5.718, 9.242, 2.698], [9.641, 7.074, 5.743], [10.165, 4.093, 8.35], [4.239, 5.235, 2.885], [0.571, 9.702, 6.493], [4.92, 2.966, 4.735], [9.414, 10.165, 3.617], [4.918, 1.582, 1.766], [3.243, 9.239, 8.753], [1.537, 6.623, 8.327]]}}, "structure_relaxed_by_dft": {"cubic_cell_side_angstrom": 10.869, "positions_angstrom": {"Hf": [[10.293, 5.452, 2.954], [7.916, 3.819, 6.305], [4.622, 1.185, 7.95], [4.314, 5.602, 6.732], [6.04, 8.454, 6.52], [7.253, 6.291, 2.582], [4.09, 10.537, 5.228], [8.904, 8.486, 8.414], [9.437, 0.915, 8.843], [8.274, 9.117, 0.816], [6.384, 6.767, 9.467], [6.07, 10.142, 9.796], [9.325, 6.118, 10.722], [2.036, 6.773, 1.075], [1.571, 4.539, 5.185], [2.143, 10.42, 2.676], [7.687, 3.02, 2.882], [10.313, 1.12, 1.132], [1.848, 2.097, 7.208], [10.577, 2.131, 4.113], [0.621, 9.211, 0.166]], "N": [[4.159, 10.717, 2.937], [3.619, 4.667, 4.91], [0.728, 3.955, 3.294], [7.544, 7.135, 0.637], [2.251, 9.679, 4.766], [1.047, 1.282, 2.619], [3.517, 2.261, 0.395], [6.225, 4.653, 3.291], [9.081, 1.356, 2.755], [3.865, 2.998, 2.918], [10.085, 9.913, 1.701], [3.267, 2.631, 8.611], [8.494, 2.703, 7.92], [3.955, 1.567, 5.977], [6.373, 10.121, 0.927], [0.092, 6.331, 1.294], [1.934, 7.904, 10.018], [8.283, 6.595, 8.944], [3.174, 5.027, 0.986], [1.976, 0.127, 7.934], [10.688, 7.842, 7.351], [3.445, 5.609, 8.639], [4.782, 10.008, 7.21], [8.853, 3.34, 4.601]], "O": [[0.03, 0.112, 10.137], [8.969, 4.218, 10.106], [5.4, 7.235, 2.609], [5.874, 9.571, 4.753], [2.149, 10.601, 0.531], [9.802, 8.249, 10.343], [6.85, 8.767, 8.428], [2.282, 8.43, 7.189], [5.968, 4.662, 9.874], [10.424, 8.761, 4.766], [5.893, 6.61, 7.455], [6.59, 2.61, 1.022], [0.217, 2.144, 8.512], [6.226, 1.831, 3.646], [0.791, 2.522, 0.251], [0.466, 6.257, 4.638], [9.304, 5.164, 6.747], [10.432, 0.381, 5.121], [8.838, 1.702, 10.65], [4.897, 8.392, 9.798], [8.058, 8.193, 6.297], [8.246, 10.148, 9.804], [4.111, 0.083, 9.635], [6.333, 1.337, 9.052], [9.735, 10.319, 7.547], [2.27, 6.168, 6.36], [8.714, 6.49, 3.925], [8.628, 4.783, 1.879], [1.051, 4.189, 7.193], [4.397, 7.421, 5.566], [5.852, 4.0, 6.387], [1.322, 2.496, 5.344], [0.122, 5.653, 9.392], [7.8, 8.974, 2.907], [2.787, 6.747, 3.095], [1.637, 8.621, 1.893]], "Zr": [[2.046, 3.097, 1.822], [3.93, 4.19, 10.024], [2.442, 7.595, 4.893], [2.093, 1.267, 10.052], [7.359, 2.998, 10.023], [5.695, 9.245, 2.693], [9.649, 7.073, 5.744], [10.195, 4.075, 8.354], [4.247, 5.231, 2.898], [0.582, 9.72, 6.513], [4.893, 2.953, 4.755], [9.379, 10.127, 3.636], [4.895, 1.609, 1.778], [3.228, 9.251, 8.761], [1.534, 6.62, 8.307]]}}, "run_times": ["melt and quench on the learned potential PET-MAD-S 1.6 (with VASP's single points, to correct its pressure), 6 runs (96 to 99 atoms): 4,544 to 10,945 s each on 4 vCPUs (AMD EPYC).", "r²SCAN+rVV10 relaxation in VASP, 6 runs (96 to 99 atoms): 366 to 1,463 s each on 16 vCPUs (AMD EPYC, Intel Xeon).", "r²SCAN response to a field in VASP, 4 runs (96 to 99 atoms): 1,810 to 2,724 s each on 16 vCPUs (AMD EPYC).", "r²SCAN+rVV10 force constants in VASP, 4 runs (96 to 99 atoms): 843 to 1,056 s each on 16 vCPUs (AMD EPYC, Intel Xeon).", "r²SCAN+rVV10 elastic constants in VASP, 6 runs (96 to 99 atoms): 969 to 1,775 s each on 16 vCPUs (AMD EPYC, Intel Xeon).", "HSE06 levels in VASP, 4 runs (96 to 99 atoms): 244 to 352 s each on 16 vCPUs (AMD EPYC, Intel Xeon).", "r²SCAN optical spectrum in VASP, 4 runs (96 to 99 atoms): 443 to 992 s each on 16 vCPUs (AMD EPYC)."]}